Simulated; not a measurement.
{"formula": "AgBr", "space_group": "Fm-3m", "property": "the electronic and static permittivities, Born charges and optical vibrations at Γ", "method": {"name": "the dielectric response, starting from the crystal as relaxed in r²SCAN", "program": "our DFT code", "run_in": "r²SCAN", "as_run": ["Our DFT code calculated the response to a field and the vibrations at Γ by perturbation theory in r²SCAN, for the relaxed crystal. The k-mesh may be coarse for the vibrations. It wasn't refined further, since a small error in their forces would change the static permittivity by under 4%."], "by_quantity": ["birefringence: r²SCAN, of the electrons alone, at long wavelengths; in size", "refractive index: r²SCAN, of the electrons alone, at long wavelengths"], "in_general": "Perturbation theory gives the electronic permittivity and, except in most magnets, the Born charges. Where it can't take the ground state's functional, another stands in. Harmonic vibrations give the ions' part. Against measurements, r²SCAN's electronic permittivity was typically 5% off (HSE06's 2%), at worst 31% high or 66% low, and the top frequency 3%. Across 120 crystals, r²SCAN's static permittivity was typically 4% off below 20, and 21% above. Our DFT code gives the electrons' response and force constants. A repeat uses VASP. Our own scripts take slopes where runs give only forces or Berry phases, impose symmetry and sum rules, find the modes, and apply Gonze and Lee's formulas."}, "notes": ["Our DFT code calculated the response to a field and the vibrations at Γ by perturbation theory in r²SCAN, for the relaxed crystal. The k-mesh may be coarse for the vibrations. It wasn't refined further, since a small error in their forces would change the static permittivity by under 4%."], "values": {"electronic_permittivity": 5.22, "static_permittivity": 12.4, "refractive_index": 2.286, "birefringence": 0, "lowest_optical_vibration_at_Γ_in_cm⁻¹": 82, "highest_vibration_at_Γ_without_the_longitudinal_shift_in_cm⁻¹": 82, "highest_vibration_at_Γ_with_the_longitudinal_shift_in_cm⁻¹": 127}, "structure": {"cell": {"a": 5.785}, "sites": [["Ag", "4a", 0, 0, 0], ["Br", "4b", 0.5, 0.5, 0.5]], "relaxed_in": "r²SCAN", "starting_structure": "a measured one from the Crystallography Open Database"}, "notes_on_the_results": {"notes": ["Electronic permittivity ε∞, with the ions held: 5.22. Well below the gap and above the vibrations, the mean gives a refractive index of 2.286.", "Born charges in e, as means over directions: Ag +1.48, Br −1.48.", "Static permittivity, with the ions free and the cell held: 12.4. The ions' part comes from the vibration at 82 cm⁻¹, whose kinetic energy is 57% Br and 43% Ag.", "Optical vibrations at Γ, without the longitudinal shift, in cm⁻¹: 82* (×3). Those marked * are infrared-active. With the field that a long polar wave brings, the highest frequency in any direction is 127 cm⁻¹."]}, "run_times": {"this_calculation": ["Our DFT code, r²SCAN DFPT Γ-point phonons, permittivity and Born charges with their ground state (2 atoms, 6×6×6 k-mesh, 6×6×6 k-mesh for the field's response in a reduced basis): 28 s on 4 vCPUs (Intel Xeon)."]}}